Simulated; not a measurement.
{"formula": "TaAl3", "space_group": "I4/mmm", "property": "relaxed structure and formation energy", "method": {"name": "r²SCAN", "program": "dft", "known_error": "On alloys and other crystals with few anions or none in our tests, it missed measured formation enthalpies by 0.05 eV per atom and volumes by 1.5% on average. Its competing phases and elements may have used any of our builds. Put on one zero, their energies agreed within 0.13 meV per atom in nine of ten, but about one magnetic run in fifty ended in another state."}, "notes": ["A learned potential took the relaxation's first steps, and DFT finished it. No distortion of lower symmetry was looked for, except any that an order of spins or orbitals brings, so the crystal may be unstable against one.", "The values with spin–orbit coupling rest on a further run, with no atom moved. All the others leave it out.", "The hull is built from a list of measured and predicted phases of these elements, in the same method. Most of those were relaxed by a learned potential and then loosely by DFT, which in a few left the potential's cell as it was.", "In our tests the cohesive energies of 22 transition metals missed by 0.4 eV per atom on average, and a compound carries its elements' errors in proportion.", "The states at the Fermi level are averaged over about 0.1 eV.", "A label such as Al1 counts that element's sites, in the structure's order.", "A crystal with this formula and space group has been made, but this one began from another, predicted structure, and needn't have the same arrangement of atoms.", "The formation energy is relative to bcc Ta and fcc Al."], "values": {"formation_energy_eV_per_atom": -0.28, "energy_above_hull_meV_per_atom": 89, "cohesive_energy_eV_per_atom": 4.96, "band_gap_eV": 0.0, "states_at_fermi_level_per_eV_per_atom": 0.35, "unenhanced_sommerfeld_coefficient_mJ_per_K2_per_mol_of_atoms": 0.82, "density_g_per_cm3": 6.94, "volume_Å3_per_atom": 15.66, "magnetic_order": "none", "formation_energy_with_spin_orbit_eV_per_atom": -0.276, "band_gap_with_spin_orbit_eV": 0.0, "states_at_fermi_level_with_spin_orbit_per_eV_per_atom": 0.35, "dimensions_of_bonding": 3, "is_polar": false, "nearest_neighbours_Å": {"Al–Al": 2.74, "Ta–Al": 2.74}, "neighbours": {"Ta": "12 Al (4 at 2.74, 4 at 2.83 and 4 at 2.86 Å) [cuboctahedron]", "Al1": "8 Al (4 at 2.74 and 4 at 2.81 Å) and 4 Ta at 2.83 Å [cuboctahedron]", "Al2": "8 Al (4 at 2.74 and 4 at 2.88 Å) and 4 Ta at 2.86 Å [cuboctahedron]", "Al3": "4 Ta at 2.74 Å and 8 Al (4 at 2.81 and 4 at 2.88 Å) [cuboctahedron]"}, "shortest_distances_of_other_pairs_Å": {"Ta–Ta": 3.88}, "lowest_mixture_of_other_formulas": [{"formula": "TaAl2", "space_group": "Pnma", "share_of_atoms": 0.5, "formation_energy_eV_per_atom": -0.315, "structure_is_from": "Alexandria"}, {"formula": "TaAl5", "space_group": "P6_322", "share_of_atoms": 0.5, "formation_energy_eV_per_atom": -0.185, "structure_is_from": "Alexandria"}], "energy_above_that_mixture_meV_per_atom": -30}, "measured": ["Measured on Al3Ta (DO22, I4/mmm): cohesive energy 4.79 eV per atom (derived from heat of formation).", "Measured on TaAl3 (tetragonal, I4/mmm): density 6.74 g/cm³ (theoretical density)."], "structure": {"cell": {"a": 3.877, "c": 16.673}, "sites": [["Ta", "4e", 0, 0, 0.1236], ["Al", "4c", 0, 0.5, 0], ["Al", "4d", 0, 0.5, 0.25], ["Al", "4e", 0, 0, 0.3776]], "relaxed_in": "r²SCAN", "before_relaxation": {"source": "a calculated one from the Alexandria database", "space_group": "I4/mmm", "cell": {"a": 3.895, "c": 16.835}, "sites": [["Ta", "4e", 0, 0, 0.1242], ["Al", "4c", 0, 0.5, 0], ["Al", "4d", 0, 0.5, 0.25], ["Al", "4e", 0, 0, 0.3783]]}}, "notes_on_the_results": {"notes": ["The crystal lies 89 meV per atom above another structure of this formula, a measured one (COD 4312726) in space group I4/mmm too but with its atoms arranged differently. That structure has a formation energy of −0.369 eV per atom and 15.6 Å³ per atom, and is listed with 4 atoms in its primitive cell. On its own mesh of k-points, that structure's gap is zero in r²SCAN.", "No lower state came from starting with parallel or opposed spins."]}, "run_times": {"relaxation_and_ground_state": ["The learned potential PET-MAD, first guess at the structure, which DFT may not use (8 atoms): 13 s on 4 vCPUs (Intel Xeon).", "r²SCAN single point, 8 runs (8 atoms): from 6 s (400 k-points, light settings) to 11 s (243 k-points, spin-polarised, light settings) on 4 vCPUs (Intel Xeon), summing to 68 s.", "r²SCAN single point, 4 runs (16 atoms, spin-polarised, light settings): from 4 s (196 k-points) to 8 s (200 k-points) on 16 vCPUs (Intel Xeon), summing to 24 s.", "r²SCAN relaxation (8 atoms, 400 k-points, 6 steps): 13 s on 4 vCPUs (Intel Xeon).", "r²SCAN single point with band energies (8 atoms, 400 k-points, bands at 157 k-points): 11 s on 4 vCPUs (Intel Xeon).", "r²SCAN single point with density of states (8 atoms, 144 k-points, 1,152-point k-mesh for the density of states): 13 s on 4 vCPUs (Intel Xeon).", "r²SCAN+SOC single point with density of states (8 atoms, 144 k-points, 1,152-point k-mesh for the density of states): 12 s on 16 vCPUs (Intel Xeon).", "Together these used 17 vCPU-minutes."]}}